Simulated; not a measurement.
{"formula": "ZnTiO3", "space_group": "R3c", "property": "point defect", "of": {"defect": "Zn vacancy"}, "method": {"name": "r²SCAN supercell at one k-point, searched from several starting structures in PBEsol, corrected for its size, and set against HSE06's band edges", "program": "VASP 6.6.1, with our DFT code for the band edges and the permittivity, and pydefect 0.10.1 for the correction", "known_error": "This sort of defect wasn't checked systematically, but donors' levels deeper than 0.1 eV were 0.4 eV from measured ones on average, and anion vacancies' 0.6 eV; formation energies were 0.5 eV off for Schottky and Frenkel pairs, nearly all in halides, and a like calculation of neutral oxygen vacancies was 0.8 eV off."}, "notes": ["Charges from +4 to −2 were calculated, in a supercell of 80 atoms whose images lie 10.2 Å apart. There, at one mean-value k-point, away from Γ, VASP relaxed 41 defect structures with PBEsol, and then, with r²SCAN, the best at each charge that the defect held. A relaxation stops, often at its first step in the second functional, once it is predicted to gain under 4 meV more in the first or 8 meV in the second, and that gain is counted. One that runs out of steps may have up to 50 meV left. The size correction (after Kumagai and Oba) uses a static permittivity of 28 to 37 by axis.", "At a charge of 0 or above, the vacancy's holes can bond the anions around it in many ways. So further starting structures brought those anions together, or moved one towards the empty site. The most promising new structures, if any, were also relaxed in r²SCAN, and count where it finds them clearly lower. A still lower one isn't ruled out.", "Its structure at a charge of +2 isn't described here, and may differ by bonds that are broken or made. Only the nearest neighbours are listed, so longer bonds may be left out. In such a compound of Ti, HSE06's gap may be too wide as well as too narrow, and the levels' depths err with it. The edges' error also passes into the formation energies of charged states, and of those with a shallow or localised carrier.", "The remaining notes are on the crystal's structure and ground state.", "A real form can lie above another if it is made at high pressure or temperature. DFT can also misrank two forms, as r²SCAN puts rutile above anatase, and hcp Co above bcc.", "In a wide-gap oxide of Ti, V, Nb, Ta, Mo or W, the gap in r²SCAN is typically 0 to 15% below the measured edge of absorption, by our tests."], "caution": "Some of these results are doubtful; see the notes after them.", "structure": {"cell": {"a": 5.083, "c": 13.752}, "sites": [["Zn", "6a", 0, 0, 0], ["Ti", "6a", 0, 0, 0.2204], ["O", "18b", 0.0429, 0.3434, 0.2829]], "relaxed_in": "r²SCAN", "starting_structure": "a calculated one from the Materials Project"}, "values": {"host_band_gap_eV": 4.57, "stable_charges": null, "transition_levels": [{"charges": "+3/+2", "above_valence_band_eV": null, "below_conduction_band_eV": null}, {"charges": "+2/+1", "above_valence_band_eV": null, "below_conduction_band_eV": null}, {"charges": "+1/0", "above_valence_band_eV": null, "below_conduction_band_eV": null}, {"charges": "0/-2", "above_valence_band_eV": null, "below_conduction_band_eV": null}], "formation_energy_with_fermi_level_at_valence_band_top_eV": {"+3": null, "+2": null, "+1": 2.65, "0": null, "-2": 5.42}, "formation_energy_with_fermi_level_in_mid_gap_eV": 0.85, "growth_for_these_energies": {"favours_the_defect": "most", "chemical_potentials_from_elements_at_0_K_eV": {"Zn": -2.17}, "in_equilibrium_with": ["the phases into which the crystal would decompose, in its place", "O₂ gas at 1000 K and 1 bar", "solid ZnO from the Materials Project"]}, "opposite_growth": {"chemical_potentials_from_elements_at_0_K_eV": {"Zn": 0.0}, "in_equilibrium_with": ["the phases into which the crystal would decompose, in its place", "elemental Zn"], "adds_to_formation_energy_eV": 2.17}, "unpaired_electrons": {"+3": null, "+2": 0, "+1": 1, "0": 0, "-2": 0}}, "ground_state": {"method": "r²SCAN", "program": "our DFT code", "energy_above_hull_meV_per_atom": 35, "magnetic_order": "none"}, "notes_on_the_results": {"notes": ["Aligned by the mean electrostatic potential, HSE06's valence-band top lies 0.78 eV below r²SCAN's, and its conduction-band bottom 0.54 eV above r²SCAN's, whose gap is 3.25 eV with the supercell's settings. Unless it is said below, a deep level stays put while those edges move, so its depth changes by that edge's shift.", "At a charge of −2, its 6 nearest O (at first 2.01 to 2.24 Å away) move about 0.1 Å outwards. At a charge of +1, with one unpaired electron and 82% of the atoms' spin on two O, its 6 nearest O (at first 2.01 to 2.24 Å away) move by up to 0.2 Å outwards and 0.4 Å inwards, and two O have formed a bond of 1.34 Å. At a charge of +3, with one unpaired electron and 88% of the atoms' spin on three O, one O atom nearby moves 2.0 Å, into the empty site, and then has 2 O at 1.34 to 1.38 Å.", "These energies put the crystal 35 meV per atom above its competing phases of other formulas, so it is taken as level with them, which narrows the chemical potentials' range or fixes them.", "The following capture's numbers are only for information, and aren't settled, since the energy of one of its two charges isn't. At a charge of +1 the defect can capture an electron from the conduction-band bottom, which frees 3.32 eV. The atoms then move, and give 1.23 eV to phonons, so the emission peaks at 2.09 eV. Of that relaxation, 0.30 eV is the correction for the cell's size, mostly for the ions' polarisation beyond it. The motion and its forces are only those within the cell. By the forces that set off that motion, the phonons' mean energy is 84 meV, and so the Huang–Rhys factor is 15. That makes the band 0.75 eV wide at half its height in the cold, and 0.78 eV at 300 K. The two states' parabolas cross 0.90 eV up, which is the classical barrier to capture without light. Any error in HSE06's gap passes into these energies. This capture is at the level (+1/0), 1.25 eV above the valence-band top and 3.32 eV below the conduction-band bottom. That isn't among the levels above, since the state at a charge of 0 misses being stable by 0.33 eV where it comes nearest. In that state, its 6 nearest O (at first 2.01 to 2.24 Å away) move by up to 0.2 Å outwards and 0.3 Å inwards, and two O have formed a bond of 1.49 Å.", "Where this defect's charge is +3 or +2, an atom has left its site, or a carrier lies some way off, so the defect has no clear centre. The size correction's point charge is then put at whichever of several places, among the defect's parts, makes the correction largest. One point charge describes so extended a defect only roughly, so those energies and their levels are less sure.", "A state at a charge of +4 isn't counted, since this method can't put a further, loosely held hole on the same footing as the trapped first one.", "The closed shell at a charge of +2 came out unstable beside a stable open one, from whose structure it wasn't started. So a lower form or spin of it may have been missed, and its energy and levels aren't settled. The closed shell at a charge of 0 came out unstable beside a stable open one, from whose structure it wasn't started. So a lower form or spin of it may have been missed, and its energy and levels aren't settled. With the Fermi level at the valence-band top, Ti on Zn's site and a distant vacancy of Ti together may cost less, so there this vacancy may turn into such a pair.", "These numbers aren't settled, and are only for information. The charges that came out stable are +3, +1 and −2. With the Fermi level at the valence-band top, the formation energy came out at 2.05 eV at a charge of +2 and 3.90 eV at 0. Counted from the valence-band top, the runs put the level (+3/+1) at 0.86 eV and the level (+1/−2) at 0.92 eV.", "With the Fermi level at the valence-band top, the formation energy is 4.91 eV at a charge of −1. By these runs that charge is never stable.", "O₂ is taken as no richer than at 1000 K and 1 bar, and all else is at 0 K. With the Fermi level less than 1.86 eV below the conduction-band bottom its energy is below zero, so it would form until it had pushed the Fermi level back.", "At a charge of +4 another of the defect's structures may be lower than the one that was picked from the search in PBEsol, so that state's energy may be some tenths of an eV too high.", "Separate calculations, on this crystal or similar ones, suggest that, at a charge of +3, the vacancy may have a lower structure than this search found. So the values that this is estimated to change most aren't given, and others may be off by some tenths of an eV. The other values and notes are for the structures that were found, which may persist behind a barrier that wasn't calculated.", "The remaining notes are on the crystal's structure and ground state.", "Another structure of this formula, one from the Materials Project in space group R-3, lies 26 meV per atom below the crystal."]}, "run_times": {"this_property": ["Our DFT code, r²SCAN single point (10 atoms, 108 k-points): 6 s on 4 vCPUs (Intel Xeon 6975P-C).", "Our DFT code, HSE06 single point with band energies (10 atoms, 4×4×4 k-mesh, bands at 2 k-points): 19 s on 16 vCPUs (AMD EPYC).", "Our DFT code, r²SCAN single point with band energies (10 atoms, 6×6×6 k-mesh, bands at 4 k-points): 11 s on 4 vCPUs (AMD EPYC).", "Our DFT code, r²SCAN DFPT Γ-point phonons, permittivity and Born charges with their ground state (10 atoms, 108 k-points, further k-points of its own for the field's response): 24 s on 4 vCPUs (AMD EPYC 9R45).", "pydefect, finite-size charge corrections, 48 runs: 2 to 5 s each on 4 vCPUs, summing to 1.8 min.", "Its runs, timed or not, include those on the perfect crystal, and any on an element, but not those behind its hull of competing phases."]}}